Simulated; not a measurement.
{"formula": "ScCo2", "space_group": "Fd-3m", "property": "core-level shift in X-ray photoemission", "of": {"line": "Co 2p", "reference": "CoTe₂, in space group 164"}, "method": {"name": "r²SCAN without spin–orbit coupling, with a core electron lifted to the Fermi level on one atom in a supercell of 48 atoms, and the valence electrons relaxed (ΔSCF). Our own script subtracts the reference crystal's result", "program": "VASP 6.6.1", "known_error": "Our only tests on magnets were ten lines of Fe, Co, Ni, NiO, Co₃Sn₂S₂, CuBi₂O₄ and VN (to which r²SCAN gives moments), of which divalent Cu's lay 1.5 eV below the measured one, and the others from 0.7 below to 0.4 above, while in ionic oxides without moments most lines were about 1 eV too high."}, "notes": ["A positive shift is a higher binding energy than the reference's. The initial-state part is from the level's depth in the ground state, and the screening part is positive where the hole is screened less well than in the reference. Satellites, vibrations and surfaces are left out.", "The level's depth is from the crystal's own cell, and the screening part from two runs of the supercell with the same settings, with the hole and without. There the hole's atom is a species of its own, and the others may have softer PAW files.", "The reference was calculated at its structure as relaxed in r²SCAN+rVV10.", "The remaining notes are on the crystal's structure and ground state.", "r²SCAN can give a metal moments that are too large, or that the real one lacks, and can choose the wrong order."], "caution": "Some of these results are doubtful; see the notes after them.", "structure": {"origin_choice": 2, "cell": {"a": 6.897}, "sites": [["Sc", "8a", 0.125, 0.125, 0.125], ["Co", "16d", 0.5, 0.5, 0.5]], "relaxed_in": "r²SCAN", "starting_structure": "a measured one from the Crystallography Open Database"}, "values": {"binding_energy_from_the_fermi_level_eV": 778.31, "binding_energy_shift_eV": 0.25, "initial_state_part_eV": 0.75, "screening_part_eV": -0.49, "counted_from": "the Fermi level", "reference_counted_from": "the Fermi level"}, "ground_state": {"method": "r²SCAN", "program": "our DFT code", "energy_above_hull_meV_per_atom": 0, "magnetic_order": "ferromagnetic"}, "repeats": [{"of": "a core-hole calculation", "report": ["It gave no result. Co has a moment here. Our DFT code would couple the hole's spin to that, whereas VASP averages over both spins, so the two wouldn't give the same quantity."]}], "notes_on_the_results": {"notes": ["The spins were started in the crystal's ferromagnetic order. The reference, CoTe₂, is calculated with no moments allowed, so any shift includes what the moments themselves do. The calculated moment on Co, if it is real, would split the line into a multiplet. That is left out, since the level is averaged over both spins, so a spectrum's tallest peak may lie elsewhere. The hole changes its atom's valence moment from 1.6 to 0.4 μB. A real line then has satellites, and this is the energy of its best screened part."]}, "run_times": {"this_property": ["VASP, r²SCAN ground state with its core levels, 2 runs: 1.9 min (3 atoms, 3,600 k-points) and 2.5 min (6 atoms, 10×10×10 k-mesh, spin-polarised) on 16 vCPUs (AMD EPYC).", "VASP, r²SCAN ΔSCF core-level binding energy from a ground state and a core-hole run, 2 runs: 18 min (54 atoms, 25 k-points) and 71 min (48 atoms, 4×4×4 k-mesh, spin-polarised) on 16 vCPUs (AMD EPYC).", "Together these used 25 vCPU-hours.", "Its runs, timed or not, include those on its reference."]}}